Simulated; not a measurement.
{"title": "Further dissociation, on bare wurtzite ZnO(10-10): first TiCl₄ dissociates at its bond to Cl; and in this step the fragment gives Cl to the face", "sort": "further dissociation", "process": "Steps of this sort occur in chemical vapour and atomic layer deposition. These molecules and this surface are one of many combinations that were calculated for comparison, and need not be a working process.", "equation": "TiCl₃* → TiCl₂* + Cl*", "notation": "A star marks what is bound to the surface.", "surface": "bare wurtzite ZnO(10-10), carrying the product of TiCl₄ → TiCl₃* + Cl*. Its Ti atom is bonded to two O of the face's own", "molecules": ["TiCl₄, titanium tetrachloride"], "series": [{"series": "on several surfaces: first TiCl₄ dissociates at its bond to Cl; and in this step the fragment gives Cl to the face", "what_changes": "the surface", "here": "bare wurtzite ZnO(10-10)"}, {"series": "on bare wurtzite ZnO(10-10): first MCl₄ dissociates at its bond to Cl; and in this step the fragment gives Cl to the face", "what_changes": "the central atom M", "here": "Ti"}, {"series": "on bare wurtzite ZnO(10-10): first TiL₄ dissociates at its bond to L; and in this step the fragment gives L to the face", "what_changes": "the ligand L", "here": "Cl"}, {"series": "on bare wurtzite ZnO(10-10): TiCl₄ loses one Cl after another, the first as it arrives from the gas", "what_changes": "the number of ligands already lost", "here": 1}], "method": {"slab": "The slab was cut from the bulk crystal, with 4 bilayers, of which the lowest 2 are held. Its back is bare and relaxed. The cell has r²SCAN+rVV10's own lattice constants. For this record DFT relaxed all but the 64 held atoms of the slab's 133 (TiZn₆₄O₆₄Cl₄), in a periodic cell of 12.90 by 10.39 Å at 90° (1.34 nm²) that is 25 Å high.", "dft": "Plane-wave PAW DFT in our DFT code, with a cutoff of 540 eV (around which the plane waves fade out), the Γ point alone, Gaussian smearing of 0.01 eV and a dipole correction. Structures were converged on r²SCAN+rVV10's own forces, to 0.03 eV/Å unless a doubt says otherwise, by our optimiser, in which a learned potential only chooses the next point. Each energy is then a single point with a search for lower electronic states, magnetic ones included. The values in HSE06-D3(BJ), rev-vdW-DF2, RPBE and ωB97M-V are such single points on r²SCAN+rVV10's structures, and not those methods' own minima or saddles. RPBE has no dispersion term, so can put a state that dispersion binds, as it does a large adsorbed molecule, far too high.", "search": "Paths were searched with the potential PET-MAD (PET-MAD-S 1.6, learned from r²SCAN without spin), with D3(BJ) added. From 12 choices of reacting atoms it relaxed 199 poses with the bonds half made, tried to climb from 34 of them to saddles, and drove the bonds from 20 other starts, and found 13 paths, repeats included. The choices were of these sorts: towards a Zn atom bonded to one Cl and three O, with the Ti brought to an O atom bonded to four Zn; towards a Zn atom bonded to three O, with the Ti brought to an O atom bonded to four Zn. A second learned potential made 153 further searches for saddles. 5 of the lowest paths were then tried in DFT. The record gives one that runs downhill from the gas if there is one, and otherwise the lowest, preferring those without side reactions. Each saddle has a negative curvature in DFT, and was followed down on both sides. A lower path, or another reaction altogether, may exist.", "zero_point_terms": "They are harmonic, from the vibrations of 12 atoms at and around the reacting bonds, with all the others held. Each is for r²SCAN+rVV10's own states, and needn't suit a method whose value is between others. ", "warnings": "The optimiser's points go through the program's interface for dynamics, which can warn of a trajectory's energy whenever the search jumps to an unrelated structure. A real change of electronic state at a given structure shows against its single point, and is then listed as a doubt."}, "known_errors": ["This sort of step hasn't been checked against measurements. Where 17 of our saddles' energies from the gas were set against experiments, mostly for small molecules on silicon and metals, r²SCAN+rVV10 was off by 0.38 eV on average (70% of their mean size), and too low in 16. On the same structures the error was 0.30 eV (55%) in rev-vdW-DF2, 0.28 eV (51%) in RPBE.", "In 97 random steps of this kind, searched with one potential, a second search with twice the tries found a path more than 0.1 eV lower, or one with no barrier, in 16, where barriers averaged 0.9 eV. Three slower ones hadn't ended, and neither search can find a mechanism that wasn't among its routes.", "On our structures, mostly of non-metals, VASP's single points repeated 133 of r²SCAN+rVV10's barriers to 0.008 eV on average (1% of their mean size), and 159 reaction energies to 0.012 eV (1%). A finer k-mesh moved such values by under 0.01 eV on average (under 1%), and by 0.17 eV at most.", "Energies are electronic ones, extrapolated to no smearing, with no zero-point, thermal or entropy terms and no spin–orbit coupling. They hold for this slab and coverage, and the slab's size wasn't varied for this case."], "reacting_bonds": {"site_and_mechanism": "towards a Zn atom bonded to one Cl and three O, with the Ti brought to an O atom bonded to four Zn (as the search began, since a pair that it drew together doesn't meet on the path)", "bonds_to_break": ["Ti129–Cl132"], "pairs_that_the_search_drew_together": ["Ti129–O107"]}, "outcome": "One saddle was found on the path.", "values": [{"quantity": "barrier", "definition": "The energy of the saddle less that of the surface before the step. The path itself starts 0.19 eV above the latter, and no barrier between those two was calculated.", "eV": {"r²SCAN+rVV10": 0.34, "HSE06-D3(BJ)": 0.38, "rev-vdW-DF2": 0.29, "RPBE": 0.32, "ωB97M-V": 0.39}, "agreement": "The slab's 4 methods with dispersion span 0.10 eV, or 29% of r²SCAN+rVV10's value.", "zero_point_term_to_add_eV": {"r²SCAN+rVV10": 0.0}}, {"quantity": "reverse barrier", "definition": "The energy of the saddle less that of the path's end.", "eV": {"r²SCAN+rVV10": 0.98, "HSE06-D3(BJ)": 1.12, "rev-vdW-DF2": 0.8, "RPBE": 0.9, "ωB97M-V": 1.09}, "agreement": "The slab's 4 methods with dispersion span 0.32 eV, or 33% of r²SCAN+rVV10's value.", "zero_point_term_to_add_eV": {"r²SCAN+rVV10": -0.02}}, {"quantity": "reaction energy", "definition": "The energy of the path's end less that of the surface before the step. It's negative where the step releases energy. The product is the minimum in which this path ends, and may not be the lowest.", "eV": {"r²SCAN+rVV10": -0.64, "HSE06-D3(BJ)": -0.74, "rev-vdW-DF2": -0.51, "RPBE": -0.58, "ωB97M-V": -0.71}, "agreement": "The slab's 4 methods with dispersion agree on the sign, and span 0.23 eV, or 36% of r²SCAN+rVV10's value. RPBE, without dispersion, has the same sign as r²SCAN+rVV10.", "zero_point_term_to_add_eV": {"r²SCAN+rVV10": 0.02}}, {"quantity": "reaction energy to the lowest product found", "definition": "The same equation's energy, to the lowest product of a separate search over sites and conformers, which a learned potential proposed and DFT relaxed. No path to that product was calculated. Its route or site, before it relaxed: towards a Zn atom bonded to one Cl and three O, with the Ti brought to an O atom bonded to four Zn. In it O107 is bonded to Ti129, Zn115, Zn83 and Zn100; Ti129 is bonded to O105, O122, O107, O121, Cl130 and Cl133; Cl132 is bonded to Zn114 and Zn120. The surface has also rebuilt (Zn113–O123, Zn113–Cl131 and Zn115–Cl133 formed, and O105–Zn113, Zn114–O121 and Zn114–Cl131 parted), which the value includes.", "eV": null, "withheld_because": ["In that product a second Cl has all but left Ti, to bridge two Zn atoms."]}], "notes": ["No rate is given, since the barrier or the vibrations that were calculated don't support one."], "states": {"about": "All of these are r²SCAN+rVV10's, unless a key names another method. An atom's number is its place in the cell, and a bonded neighbour is any atom within about 1.3 times the sum of the covalent radii, which at a saddle can be a mere contact. Energies count from the surface before the step, with any arriving gas far away. An imaginary wavenumber is from DFT's curvature along a direction that the optimiser's model gave, so its size is a lower limit. A slab's gap and edges are those of the whole thin slab at its k-points, surface states and underside included, so they aren't the material's own. The dipole is the whole cell's, and is positive where its positive end is on top.", "in_order": [{"state": "the surface before the step", "is": "a minimum", "energy_eV": 0.0, "lengths_Å": {"Ti129–Cl132": 2.29, "Ti129–O107": 4.3}, "bonded_neighbours_Å": {"O107": "Zn115 1.92, Zn113 1.99, Zn100 1.99, Zn83 2.01", "Ti129": "O122 1.77, O128 1.87, Cl132 2.29, Cl133 2.48, Cl130 2.48", "Cl132": "Ti129 2.29, Zn120 2.61"}, "bader_charges_e": {"O107": -1.28, "Ti129": 2.15, "Cl132": -0.59}, "gap_eV": {"r²SCAN+rVV10": 1.31, "HSE06-D3(BJ)": 2.61}, "band_edges_from_the_vacuum_eV": {"r²SCAN+rVV10": {"highest_filled": -6.41, "lowest_empty": -5.09}, "HSE06-D3(BJ)": {"highest_filled": -7.26, "lowest_empty": -4.65}}, "dipole_e_Å": -0.37}, {"state": "the path's start", "is": "a minimum", "energy_eV": 0.19, "lengths_Å": {"Ti129–Cl132": 2.42, "Ti129–O107": 4.09}, "other_bonds_since_the_reactants": "O105–Ti129 and Zn114–O122 formed, and Zn81–O105 and Zn114–O121 parted"}, {"state": "the saddle", "is": "a saddle", "energy_eV": 0.34, "lengths_Å": {"Ti129–Cl132": 2.66, "Ti129–O107": 3.96}, "imaginary_wavenumber_per_cm": 72, "bonded_neighbours_Å": {"O107": "Zn115 1.92, Zn100 1.96, Zn113 1.97, Zn83 1.99", "Ti129": "O105 1.89, O128 1.91, O122 1.92, Cl130 2.43, Cl133 2.43, Cl132 2.66", "Cl132": "Zn120 2.33, Ti129 2.66"}, "bader_charges_e": {"O107": -1.28, "Ti129": 2.21, "Cl132": -0.64}, "gap_eV": {"r²SCAN+rVV10": 1.34, "HSE06-D3(BJ)": 2.6}, "dipole_e_Å": -0.6, "other_bonds_since_the_reactants": "O105–Ti129 and Zn114–O122 formed, and Zn81–O105, Zn98–O105 and Zn114–O121 parted"}, {"state": "the path's end", "is": "a minimum", "energy_eV": -0.64, "lengths_Å": {"Ti129–Cl132": 4.06, "Ti129–O107": 3.65}, "bonded_neighbours_Å": {"O107": "Zn115 1.92, Zn113 1.95, Zn83 1.98, Zn100 2.01", "Ti129": "O128 1.81, O122 1.81, O105 1.84, Cl133 2.52, Cl130 2.52", "Cl132": "Zn120 2.27, Zn114 2.38"}, "bader_charges_e": {"O107": -1.28, "Ti129": 2.18, "Cl132": -0.59}, "gap_eV": {"r²SCAN+rVV10": 1.35, "HSE06-D3(BJ)": 2.64}, "dipole_e_Å": -0.51, "other_bonds_since_the_reactants": "Zn98–O106, O105–Ti129, Zn114–Cl132 and Zn120–O127 formed, and Zn98–O105, O106–Zn114 and Zn120–O128 parted"}]}, "structures": {"about": "Positions in Å of the reacting groups and the atoms that hold them, with the vacuum along +z. The slab is periodic in its plane, so two bonded atoms may be printed a cell apart. The minima and saddles are r²SCAN+rVV10's.", "the path's start": "Zn83 3.21 2.58 12.54; Zn100 3.19 -0.06 14.52; O105 0.00 1.73 14.87; O107 3.14 1.90 14.41; Zn113 1.69 2.68 15.50; Zn114 1.70 -2.69 15.39; Zn115 4.81 2.68 14.97; Zn120 -1.50 -2.50 15.28; O122 1.33 -0.61 15.25; O128 -1.40 -0.49 15.07; Ti129 -0.04 0.11 16.24; Cl130 -1.76 1.47 17.42; Cl132 -0.52 -1.94 17.45; Cl133 1.59 1.43 17.48", "the saddle": "Zn83 3.22 2.59 12.53; Zn100 3.23 -0.02 14.52; O105 0.01 1.73 14.79; O107 3.16 1.93 14.41; Zn113 1.73 2.75 15.49; Zn114 1.69 -2.65 15.47; Zn115 4.83 2.72 14.97; Zn120 -1.51 -2.50 15.39; O122 1.39 -0.56 15.29; O128 -1.40 -0.46 15.07; Ti129 -0.05 0.39 16.12; Cl130 -1.76 1.55 17.40; Cl132 -0.47 -1.91 17.39; Cl133 1.60 1.55 17.48", "the path's end": "Zn83 3.21 2.56 12.47; Zn100 3.19 0.07 14.51; O105 0.02 2.28 14.62; O107 3.16 2.07 14.40; Zn113 1.89 3.07 15.48; Zn114 1.84 -3.53 15.92; Zn115 4.87 2.73 14.96; Zn120 -1.54 -3.42 15.47; O122 1.39 -0.18 15.26; O128 -1.30 -0.21 15.22; Ti129 0.02 0.87 15.80; Cl130 -1.66 1.93 17.36; Cl132 -0.10 -2.95 17.16; Cl133 1.63 1.93 17.41"}, "run_times": ["search for the lowest product with the learned potential PET-MAD and D3(BJ), 2 runs (133 atoms): 313 to 500 s each on 16 vCPUs (AMD EPYC, Intel Xeon).", "first guesses at the step's saddles with the learned potential PET-MAD and D3(BJ), 2 runs (133 atoms): 406 to 770 s each on 16 vCPUs (AMD EPYC).", "relaxations with a learned potential, and not DFT, 2 runs (133 atoms): 28 to 45 s each on one shared H100.", "checks of the proposed structures with the learned potential PET-MAD and D3(BJ), 3 runs (133 atoms): 22 to 90 s each on 8 vCPUs (Intel Xeon).", "r²SCAN+rVV10 relaxation in our DFT code, with the learned potential PET-MAD choosing the steps, 7 runs (128 to 133 atoms): 52 to 333 s each on 16 vCPUs (AMD EPYC, Intel Xeon).", "r²SCAN+rVV10 single point in our DFT code, with a search for lower electronic states, 10 runs (128 to 133 atoms): 47 to 263 s each on 16 vCPUs (AMD EPYC, AMD EPYC 9755, Intel Xeon, Intel Xeon 6975P-C, Intel Xeon Platinum 8488C).", "r²SCAN+rVV10 relaxation of a molecule in our DFT code, with the learned potential PET-MAD choosing the steps (5 atoms): 19 s on 8 vCPUs (AMD EPYC).", "r²SCAN+rVV10 single point of a molecule in our DFT code, with a search for lower electronic states (5 atoms): 27 s on 8 vCPUs (AMD EPYC).", "search for the step's paths with the learned potential PET-MAD and D3(BJ) (133 atoms): 3,486 s on 16 vCPUs (AMD EPYC).", "searches for saddles and their ends with a learned potential, and not DFT, 3 runs (133 atoms): 12 to 123 s each on one shared H100.", "turning groups about their bonds, with no energies: 2 s on 4 vCPUs (AMD EPYC).", "r²SCAN+rVV10 search for saddles and their ends in our DFT code, with the learned potential PET-MAD choosing the steps (133 atoms): 1,031 s on 16 vCPUs (Intel Xeon).", "rev-vdW-DF2 single point in our DFT code, with a search for lower electronic states, 2 runs (133 atoms): 87 to 89 s each on 16 vCPUs (AMD EPYC 9755).", "RPBE single point in our DFT code, with a search for lower electronic states, 2 runs (133 atoms): 72 to 76 s each on 16 vCPUs (Intel Xeon, Intel Xeon Platinum 8488C).", "HSE06-D3(BJ) single point in our DFT code, with a search for lower electronic states, 2 runs (133 atoms): 15 to 18 s each on one H100.", "ωB97M-V single point in our DFT code, with a search for lower electronic states, 2 runs (133 atoms): 29 s each on one H100.", "rev-vdW-DF2 single points on 2 structures in our DFT code, with a search for lower electronic states (133 atoms): 173 s on 16 vCPUs (AMD EPYC 9755).", "RPBE single points on 2 structures in our DFT code, with a search for lower electronic states (133 atoms): 139 s on 16 vCPUs (AMD EPYC 9755).", "HSE06-D3(BJ) single points on 2 structures in our DFT code, with a search for lower electronic states (133 atoms): 31 s on one H100.", "ωB97M-V single points on 2 structures in our DFT code, with a search for lower electronic states (133 atoms): 57 s on one H100.", "r²SCAN+rVV10 force constants by finite differences in our DFT code, 3 runs (133 atoms): 893 to 2,177 s each on 16 vCPUs (Intel Xeon, Intel Xeon 6975P-C)."]}